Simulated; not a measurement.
{"property": "binding energies and charge levels of a defect pair", "host": "bixbyite Sc₂O₃", "formula": "Sc2O3", "space_group": "Ia-3", "defect": "Al on a site of Sc next to Mg on a site of Sc", "symbol": "Al_Sc–Mg_Sc", "method": "The defects' values and the gaps are calculated by DFT, and not measured. The main ones are the hybrid HSE06's, with PBE0's and r²SCAN's beside them where those were obtained. The program is the DFT code, a plane-wave PAW code, at 420 eV, with one mean-value k-point in each supercell. In every functional the cell is held at r²SCAN's lattice, and the host's sites and the distances between them are r²SCAN's. At each charge r²SCAN relaxed many starts in the small cell (sites, bonds made or broken, spins and random moves), and the best of those in the main cell. HSE06 then relaxed the best few at the charges that might be stable, with further starts where a carrier might settle on one atom. PBE0, whose gap is wider, relaxed HSE06's lowest states again. Charged cells have Kumagai and Oba's correction (Phys. Rev. B 89, 195205), by our own code, with the static permittivity. Band edges are the perfect crystal's in the same functional, a hybrid's from a coarse mesh plus r²SCAN's change to a fine one, and they aren't shifted to the measured gap. As a check of the size, r²SCAN's lowest structures were relaxed again in the large cell. There is no spin–orbit coupling, dispersion term or vibrational energy. Each run's spin is collinear and fixed. Open shells with no net spin were tried only on dangling bonds in a covalent crystal, or where some moments had turned over by themselves. Holes on separate anions were mostly tried only with parallel spins, so their net spin is undecided.", "known_error": "Against 60 measured levels of pairs, most of them in Si and none a deep one in an oxide, this method's HSE06 missed by 0.09 eV on average and by at most 0.42, so close levels or spins may be in the wrong order, and 14 of the 60 came out metastable or at or beyond a band's edge. Against 18 measured binding energies HSE06 missed by 0.21 eV on average and by at most 0.74, nearly always binding too strongly. Other functionals' values weren't checked against measurements. Levels in wide-gap oxides and nitrides are probably less sure, since they move with the share of exact exchange. The large cell moved about 95% of r²SCAN's levels and bindings by 0.09 eV or less, though it tends to move a layered host's further. Searching 61 defects again, with three times the random moves, found a lower state in HSE06 for 5 of them, by 0.2 to 0.5 eV, and at 7 of 183 stable charges.", "definitions": "The two parts are nearest neighbours of their kinds of site, and an interstitial lies beside its partner or on an atom beside it. A binding energy is the separate parts' energy less the pair's, so it's positive where they attract. At a fixed charge the parts share it in the cheapest way that their counted states allow, which may leave a hole (h⁺) or an electron (e⁻) to the crystal. At a given Fermi level each has its own stable charge, and electrons come and go at that level. A neutral defect is the lowest of its neutral state and its charged ones with their carriers given to the crystal, at the band's edge or self-trapped. Each charge has the lowest sites, shape and spin that were found for it, so a level may join states on unlike sites. Levels are thermodynamic. Stable charges, structures and unlabelled values are HSE06's. A level at or just beyond an edge is of a localised state, and may lie inside the real gap, above all where HSE06's is too narrow. Another functional's values are for the same charges, from its own valence band, and may lie outside its own gap. They're left out where no such state was obtained in it, or its lowest isn't counted. A state isn't counted if a carrier has over 30% of its weight spread on the far half of the atoms, so shallow, hydrogen-like levels are missing, and such a donor or acceptor shows as charged across the gap. Nor is one in which the host breaks down at an extreme charge, by joining its anions with more holes than the parts bring or by further atoms leaving their sites, though most that have a milder charge's shape do count, as do most pairs with v_O at +2. Such states weren't searched in full. A state's energy is its cell's less the perfect cell's, with its electrons exchanged at the valence band's top and no reservoir for its atoms. Its nearest atoms are in Å from its middle. An atom's moment is the spin in its share of the cell, which can be a neighbour's dangling bond's. A small v is a vacancy.", "notes_with_values_in_HSE06_unless_they_name_another_method": ["Some of these results are doubtful; see the notes after them."], "band_gap_eV": {"HSE06": 5.7, "PBE0": 6.45, "r2SCAN": 4.44}, "binding_energies": {"at_fixed_charge": [{"reaction": "Al_Sc(+1) + Mg_Sc(+1) → Al_Sc–Mg_Sc(+2)", "binding_eV": {"HSE06": 0.16, "PBE0": 0.16}}, {"reaction": "Al_Sc(0) + Mg_Sc(+1) → Al_Sc–Mg_Sc(+1)", "binding_eV": {"HSE06": 0.27, "PBE0": 0.27}}, {"reaction": "Al_Sc(0) + Mg_Sc(0) → Al_Sc–Mg_Sc(0)", "binding_eV": {"HSE06": 0.17, "PBE0": 0.17}}, {"reaction": "Al_Sc(0) + Mg_Sc(-1) → Al_Sc–Mg_Sc(-1)", "binding_eV": {"HSE06": -0.08, "PBE0": -0.08, "r2SCAN": -0.08, "r2SCAN_in_the_large_cell": -0.08}}], "by_fermi_level_in_HSE06": [{"fermi_level": "the host's own trapped hole's", "reaction": "Al_Sc(+1) + Mg_Sc(+1) → Al_Sc–Mg_Sc(+2)", "binding_eV": {"HSE06": 0.16}}, {"fermi_level": "mid-gap", "reaction": "Al_Sc(0) + Mg_Sc(-1) → Al_Sc–Mg_Sc(-1)", "binding_eV": {"HSE06": -0.08}}, {"fermi_level": "the conduction band's bottom", "reaction": "Al_Sc(-1) + Mg_Sc(-1) → Al_Sc–Mg_Sc(-1) + e⁻", "binding_eV": {"HSE06": -0.19}}], "between_neutral_defects_in_HSE06": {"binding_eV": {"HSE06": 0.17}, "with_their_carriers_in_the_crystal": []}}, "stable_charges_in_HSE06": [2, 1, 0, -1], "charge_transition_levels": [{"transition": "(+2/+1)", "above_valence_band_eV": {"HSE06": 0.38, "PBE0": 0.76, "r2SCAN": -0.19, "r2SCAN_in_the_large_cell": -0.2}, "below_conduction_band_in_HSE06_eV": 5.31}, {"transition": "(+1/0)", "above_valence_band_eV": {"HSE06": 0.61, "PBE0": 0.99, "r2SCAN": -0.03, "r2SCAN_in_the_large_cell": -0.02}, "below_conduction_band_in_HSE06_eV": 5.08}, {"transition": "(0/-1)", "above_valence_band_eV": {"HSE06": 0.95, "PBE0": 1.33, "r2SCAN": 0.33, "r2SCAN_in_the_large_cell": 0.31}, "below_conduction_band_in_HSE06_eV": 4.74}], "parts_alone": {"Al_Sc": {"stable_charges_in_HSE06": [1, 0, -1], "charge_transition_levels": [{"transition": "(+1/0)", "above_valence_band_eV": {"HSE06": 0.49, "PBE0": 0.87, "r2SCAN": -0.14, "r2SCAN_in_the_large_cell": -0.15}, "below_conduction_band_in_HSE06_eV": 5.21}, {"transition": "(0/-1)", "above_valence_band_eV": {"HSE06": 5.58, "PBE0": 5.97, "r2SCAN": 4.69, "r2SCAN_in_the_large_cell": 4.69}, "below_conduction_band_in_HSE06_eV": 0.12}]}, "Mg_Sc": {"stable_charges_in_HSE06": [1, 0, -1], "charge_transition_levels": [{"transition": "(+1/0)", "above_valence_band_eV": {"HSE06": 0.51, "PBE0": 0.88}, "below_conduction_band_in_HSE06_eV": 5.19}, {"transition": "(0/-1)", "above_valence_band_eV": {"HSE06": 0.71, "PBE0": 1.08}, "below_conduction_band_in_HSE06_eV": 4.99}]}}, "states": [{"method": "HSE06", "charge": 2, "stable_for_fermi_levels_eV": [0.0, 0.38], "net_spin_μB": 3, "structure": "One Al lies 0.31 Å from a 6-fold site of Sc, with 5 O at 1.79 to 1.95 Å. One Mg lies on a 6-fold site of Sc, with 6 O at 1.96 to 2.52 Å. Those two atoms are 3.34 Å apart. Its largest moments, in μB, are 0.79 on O, 0.78 on O, 0.77 on O and 0.13 on O.", "energy_eV": {"HSE06": 1816.477}, "of_which_Kumagai_Oba_correction_eV": 0.098, "nearest_atoms": ["Al 1.15 -1.20 -0.19", "Mg -1.15 1.20 0.19", "O 2.48 -0.34 -1.03", "O 0.35 -2.49 -1.26", "O 2.24 -2.16 1.00", "O 0.48 -0.28 1.35", "O -0.08 0.07 -1.02", "O -2.15 2.31 -1.08", "O 0.05 2.61 1.10", "O -2.38 -0.20 1.11", "O -2.76 2.48 1.65", "O -0.42 -2.89 1.33"], "next_state_found": {"method": "HSE06", "higher_by_eV": {"HSE06": 0.0}, "net_spin_μB": 1, "structure": "One Al lies 0.31 Å from a 6-fold site of Sc, with 5 O at 1.79 to 1.95 Å. One Mg lies on a 6-fold site of Sc, with 6 O at 1.96 to 2.53 Å. Those two atoms are 3.34 Å apart. Its largest moments, in μB, are 0.79 on O, 0.78 on O, -0.77 on O and 0.14 on O. With opposed moments it may be a broken-symmetry stand-in, in which case the true spin state and the gaps to other spins may differ."}}, {"method": "HSE06", "charge": 1, "stable_for_fermi_levels_eV": [0.38, 0.61], "net_spin_μB": 2, "structure": "One Al lies on a 6-fold site of Sc, with 5 O at 1.80 to 1.96 Å. One Mg lies on a 6-fold site of Sc, with 6 O at 1.98 to 2.52 Å. Those two atoms are 3.47 Å apart. Its largest moments, in μB, are 0.78 on O, 0.76 on O and 0.19 on O.", "energy_eV": {"HSE06": 1816.858}, "of_which_Kumagai_Oba_correction_eV": -0.041, "nearest_atoms": ["Al 1.20 -1.24 -0.23", "Mg -1.20 1.24 0.23", "O 2.53 -0.39 -1.09", "O 0.40 -2.52 -1.31", "O 2.31 -2.22 0.94", "O 0.52 -0.29 1.27", "O -0.05 0.04 -1.02", "O -2.07 2.25 -1.24", "O 0.20 2.60 1.04", "O -2.36 -0.36 1.05", "O -2.53 2.36 1.48", "O -0.34 -2.94 1.26"], "next_state_found": {"method": "HSE06", "higher_by_eV": {"HSE06": 0.13}, "net_spin_μB": 2, "structure": "One Al lies on a 6-fold site of Sc, with 6 O at 1.91 to 1.99 Å. One Mg lies on a 6-fold site of Sc, with 6 O at 1.96 to 2.48 Å. Those two atoms are 3.42 Å apart. Its largest moments, in μB, are 0.77 on O, 0.72 on O and 0.14 on O."}}, {"method": "HSE06", "charge": 0, "stable_for_fermi_levels_eV": [0.61, 0.95], "net_spin_μB": 1, "structure": "One Al lies on a 6-fold site of Sc, with 6 O at 1.90 to 2.00 Å. One Mg lies on a 6-fold site of Sc, with 6 O at 2.00 to 2.53 Å. Those two atoms are 3.42 Å apart. Its largest moments, in μB, are 0.79 on O and 0.10 on O.", "energy_eV": {"HSE06": 1817.469}, "of_which_Kumagai_Oba_correction_eV": 0, "nearest_atoms": ["Al -1.12 -0.02 1.30", "Mg 1.12 0.02 -1.30", "O -1.92 1.23 2.49", "O 0.19 1.06 0.40", "O -2.38 -1.30 2.08", "O -2.35 0.75 -0.05", "O -0.42 -1.44 0.09", "O 2.59 0.90 -2.32", "O 0.17 -0.91 2.54", "O 2.46 -1.03 -0.15", "O -0.12 1.33 -2.39", "O 0.31 -1.38 -2.67"], "next_state_found": {"method": "HSE06", "higher_by_eV": {"HSE06": 0.07}, "net_spin_μB": 1, "structure": "One Mg lies on a 6-fold site of Sc, with 6 O at 1.99 to 2.50 Å. One Al lies on a 6-fold site of Sc, with 6 O at 1.91 to 2.12 Å. Those two atoms are 3.46 Å apart. Its largest moments, in μB, are 0.75 on O and 0.17 on O."}}, {"method": "HSE06", "charge": -1, "stable_for_fermi_levels_eV": [0.95, 5.7], "net_spin_μB": 0, "structure": "One Al lies on a 6-fold site of Sc, with 6 O at 1.93 to 2.02 Å. One Mg lies on a 6-fold site of Sc, with 6 O at 2.07 to 2.23 Å. Those two atoms are 3.17 Å apart.", "energy_eV": {"HSE06": 1818.42}, "of_which_Kumagai_Oba_correction_eV": 0.246, "nearest_atoms": ["Al -1.03 0.00 1.20", "Mg 1.03 0.00 -1.20", "O 0.21 1.26 0.45", "O -0.24 -1.30 0.00", "O -2.32 0.82 -0.07", "O 0.19 -0.84 2.53", "O -2.36 -1.25 2.07", "O -1.90 1.29 2.48", "O 2.55 -0.95 -0.16", "O 2.58 0.95 -2.30", "O -0.12 1.38 -2.37", "O 0.31 -1.33 -2.76"], "next_state_found": {"method": "HSE06", "higher_by_eV": {"HSE06": 0.03}, "net_spin_μB": 0, "structure": "One Al lies on a 6-fold site of Sc, with 6 O at 1.94 to 2.01 Å. One Mg lies on a 6-fold site of Sc, with 6 O at 2.06 to 2.22 Å. Those two atoms are 3.65 Å apart."}}, {"method": "HSE06", "charge": -2, "stable_for_fermi_levels_eV": null, "net_spin_μB": 1, "structure": "One Al lies on a 6-fold site of Sc, with 6 O at 1.92 to 2.02 Å. One Mg lies on a 6-fold site of Sc, with 6 O at 2.08 to 2.23 Å. Those two atoms are 3.16 Å apart. Its largest moments, in μB, are 0.21 on Sc.", "energy_eV": {"HSE06": 1824.163}, "of_which_Kumagai_Oba_correction_eV": 0.648}, {"method": "HSE06", "charge": -3, "stable_for_fermi_levels_eV": null, "net_spin_μB": 0, "structure": "One Mg lies on a 6-fold site of Sc, with 6 O at 2.07 to 2.19 Å. One Al lies on a 6-fold site of Sc, with 6 O at 1.89 to 2.07 Å. Those two atoms are 3.15 Å apart.", "energy_eV": {"HSE06": 1829.904}, "of_which_Kumagai_Oba_correction_eV": 1.208}, {"method": "HSE06", "charge": -5, "stable_for_fermi_levels_eV": null, "net_spin_μB": 0, "structure": "One Al lies on a 6-fold site of Sc, with 6 O at 1.89 to 2.02 Å. One Mg lies on a 6-fold site of Sc, with 6 O at 2.05 to 2.20 Å. Those two atoms are 3.63 Å apart.", "energy_eV": {"HSE06": 1841.967}, "of_which_Kumagai_Oba_correction_eV": 2.714}, {"method": "HSE06", "charge": -7, "stable_for_fermi_levels_eV": null, "net_spin_μB": 0, "structure": "One Al lies on a 6-fold site of Sc, with 6 O at 1.89 to 2.03 Å. One Mg lies on a 6-fold site of Sc, with 6 O at 2.08 to 2.18 Å. Those two atoms are 3.17 Å apart.", "energy_eV": {"HSE06": 1854.755}, "of_which_Kumagai_Oba_correction_eV": 5.026}], "search": {"charges_tried": [-7, -6, -5, -4, -3, -2, -1, 0, 1, 2], "r2SCAN_relaxations_in_the_small_cell": 509, "r2SCAN_relaxations_in_the_main_cell": 51, "HSE06_relaxations": 37}, "host_crystal": {"lattice": "relaxed in r²SCAN", "primitive_cell_Å": ["4.9176 4.9176 4.9176", "4.9176 -4.9176 -4.9176", "-4.9176 4.9176 -4.9176"], "atoms_Å": ["Sc 0.0000 0.0000 0.0000", "Sc 0.0000 4.9176 0.0000", "Sc 0.0000 0.0000 -4.9176", "Sc 4.9176 0.0000 0.0000", "Sc -2.1054 4.9176 -2.4588", "Sc 7.0231 0.0000 -2.4588", "Sc 2.1054 0.0000 -2.4588", "Sc 2.8122 4.9176 -2.4588", "Sc 2.4588 2.8122 0.0000", "Sc 2.4588 2.1054 -4.9176", "Sc 7.3764 2.1054 0.0000", "Sc -2.4588 2.8122 -4.9176", "Sc 0.0000 2.4588 -7.0231", "Sc 4.9176 2.4588 2.1054", "Sc 4.9176 2.4588 -2.8122", "Sc 0.0000 2.4588 -2.1054", "O 0.9392 1.3915 -3.6275", "O 3.9784 3.5261 -1.2901", "O -0.9392 3.5261 -3.6275", "O 5.8568 1.3915 -1.2901", "O 0.9392 8.4438 -1.2901", "O 3.9784 -3.5261 -3.6275", "O -0.9392 6.3091 -1.2901", "O 5.8568 -1.3915 -3.6275", "O 1.2901 5.8568 -3.5261", "O 3.6275 -0.9392 -1.3915", "O 1.2901 3.9784 -1.3915", "O 3.6275 0.9392 -3.5261", "O 3.6275 5.8568 3.5261", "O 1.2901 -0.9392 -8.4438", "O 3.6275 3.9784 1.3915", "O 1.2901 0.9392 -6.3091", "O 1.3915 6.2077 0.9392", "O 3.5261 -1.2901 -5.8568", "O 3.5261 6.2077 -0.9392", "O 1.3915 -1.2901 -3.9784", "O 3.5261 3.6275 -3.9784", "O 1.3915 1.2901 -0.9392", "O 1.3915 3.6275 -5.8568", "O 3.5261 1.2901 0.9392"], "static_permittivity_in_r2SCAN_xx_yy_zz": [15.6, 15.6, 15.6], "supercells": {"small": {"atoms": 80, "nearest_image_Å": 9.8}, "main": {"atoms": 160, "nearest_image_Å": 13.9, "matrix": [[1, 2, 1], [-2, -1, -1], [-1, 0, 1]], "k_point": [-0.02, -0.23, 0.5]}, "large": {"atoms": 320, "nearest_image_Å": 17}}}, "notes_on_the_results": {"notes_with_values_in_HSE06_unless_they_name_another_method": ["Al_Sc–Mg_Sc(+2) has another spin within 0.1 eV, so its spin is undecided.", "Al_Sc–Mg_Sc(+1) has a state in which atoms of the host have joined or left their sites to take the further holes, which isn't counted. It would lie under the less positive charges for a Fermi level below 1.14 eV. The state that is given lies 0.71 eV above it.", "Al_Sc–Mg_Sc(+2) has a state in which atoms of the host have joined or left their sites to take the further holes, which isn't counted. It would lie under the less positive charges for a Fermi level below 0.94 eV. The state that is given lies 0.88 eV above it.", "As the cell gives it, Al_Sc would also take the charge -2 within 0.3 eV of the conduction band. That isn't counted, as those electrons may be the host's own, and so may those of any level as near to that band.", "Mg_Sc(+1) has a state in which atoms of the host have joined or left their sites to take the further holes, which isn't counted. It would lie under the less positive charges for a Fermi level below 1.00 eV. The state that is given lies 0.79 eV above it.", "Mg_Sc(+2) has a state in which atoms of the host have joined or left their sites to take the further holes, which isn't counted. It would lie under the less positive charges for a Fermi level below 0.77 eV.", "In HSE06 the host traps a hole by itself, 0.19 eV from the band's edge, so a further one that a defect holds no more than 0.05 eV deeper isn't counted."]}, "run_times": ["search of many r²SCAN relaxations, four at a time, in the small cell, 12 runs (80 atoms): 746 to 2,082 s each on 16 vCPUs (AMD EPYC, Intel Xeon).", "r²SCAN relaxation, in the main cell, 52 runs: 52 to 435 s each on 8 vCPUs (AMD EPYC, Intel Xeon).", "HSE06 band edges, in the primitive cell (40 atoms): 11 s on 32 vCPUs (AMD EPYC).", "r²SCAN band edges, in the primitive cell, 2 runs (40 atoms): 11 to 17 s each on 32 vCPUs (AMD EPYC).", "HSE06 relaxation, in the main cell, 38 runs: 6 to 36 s each on one H100.", "r²SCAN relaxation, in the large cell, 7 runs: 5 to 16 s each on one H100.", "PBE0 relaxation, in the main cell, 7 runs: 6 to 11 s each on one H100.", "PBE0 band edges, in the primitive cell (40 atoms): 13 s on 32 vCPUs (AMD EPYC)."]}